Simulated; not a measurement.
{"formula": "Tb2InGe2", "space_group": "P4/mbm", "property": "orbital make-up of the electronic states", "method": {"name": "r²SCAN, with Löwdin's projections of the states", "program": "our DFT code", "known_error": "In our tests on 61 crystals, our DFT code and VASP agreed within 0.05 eV on a centre and 1 point on a share nine times in ten, but another choice of orbitals often changes a share by 10 to 60% of itself, and typically moves a centre by 0.1 eV, or by 0.3 for an early metal's d and 0.7 for a metal's p."}, "notes": ["Our DFT code projects the states on free atoms' orbitals, made orthogonal by Löwdin's method, and our own script averages over energy, so counts and shares are approximate.", "A shell's centre is the mean energy of the middle 80% of its filled states, over all its element's atoms, and its marks are the means around their 10% and 90% points. Its count includes its share of the bonds, so a formally empty shell has one too.", "Energies are from the Fermi level, and states are counted down to −17 eV. A shell may have gaps between its marks, so its centre is a mean and needn't be a level. Weight in a distant band can pull a mark far out, and the centre too.", "Densities of states are of both spins, and are converged to about 5%, except beside narrow peaks and in dips. Those at the Fermi level are averaged over about 0.1 eV, so beside a steep edge they take in its tail.", "The rest of the states lies in shells that aren't named, such as most elements' outer s, or in no orbital, as between the atoms. Most metals' empty p shells aren't projected on, so their neighbours' counts and shares take in part of that weight.", "The d shell of Tb is wide enough to take in part of the neighbours' states, so its weight in the filled states and at the Fermi level can be too high.", "These states are calculated without spin–orbit coupling, which would split In 5p.", "The remaining notes are on the crystal's structure and ground state.", "Tb is calculated as trivalent, with its 4f electrons held in the core, so their moment and levels are left out. Its PAW file is pslibrary's, regenerated with an added f projector that was set by agreement with VASP."], "structure": {"cell": {"a": 7.365, "c": 4.205}, "sites": [["Tb", "4g", 0.1789, 0.6789, 0], ["In", "2b", 0, 0, 0.5], ["Ge", "4h", 0.3795, 0.8795, 0.5]], "relaxed_in": "r²SCAN", "starting_structure": "a measured one from the Crystallography Open Database"}, "values": {"filled_shells": {"Tb 5d": {"electrons_per_atom": 2.2, "centre_eV": -2.61, "lower_mark_eV": -7.7, "upper_mark_eV": -0.5}, "In 5s": {"electrons_per_atom": 1.1, "centre_eV": -5.77, "lower_mark_eV": -9.1, "upper_mark_eV": -0.9}, "In 5p": {"electrons_per_atom": 2.0, "centre_eV": -3.35, "lower_mark_eV": -8.8, "upper_mark_eV": -1.1}, "Ge 4s": {"electrons_per_atom": 1.3, "centre_eV": -8.96, "lower_mark_eV": -10.8, "upper_mark_eV": -4.3}, "Ge 4p": {"electrons_per_atom": 2.9, "centre_eV": -3.09, "lower_mark_eV": -6.7, "upper_mark_eV": -1.2}}, "states_at_the_fermi_level_per_eV_per_atom": 0.44, "mean_states_per_eV_per_atom_in_ranges_from_the_fermi_level": {"−1.5 to 0 eV": 0.38, "−0.3 to 0 eV": 0.46, "0 to 0.3 eV": 0.36, "0 to 1.5 eV": 0.56}, "shares_at_the_fermi_level_percent": {"Tb 5d": 48, "Ge 4p": 19, "In 5s": 12, "In 5p": 10, "Ge 4s": 6, "the rest": 5}, "states_at_the_fermi_level_per_eV_per_atom_of_its_element": {"Tb 5d": 0.52, "In 5s": 0.26, "In 5p": 0.21, "Ge 4s": 0.067, "Ge 4p": 0.21}}, "ground_state": {"method": "r²SCAN", "program": "our DFT code", "energy_above_hull_meV_per_atom": 0, "magnetic_order_without_4f_moments": "none"}, "notes_on_the_results": {"notes": ["Within 1.5 eV of the Fermi level the density of states, per eV and atom and averaged over about 0.1 eV, is highest (0.86) at +1.25 eV. Within 1.5 eV of the Fermi level it is lowest (0.19) at −0.70 eV."]}, "run_times": {"this_property": ["Our DFT code, r²SCAN single point with density of states (10 atoms, 225 k-points, 1,296-point k-mesh for the density of states): 25 s on 16 vCPUs (AMD EPYC)."]}}